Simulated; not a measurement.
{"formula": "C12H12CoN8O2", "space_group": "P2_1/c", "property": "magnetic ground state among collinear orders", "method": {"name": "r²SCAN+rVV10", "program": "dft", "known_error": "On insulators without a U in our tests, it told rightly whether a magnet has a net moment or is an antiferromagnet in 124 of 135, missed measured ordered moments by 0.4 μB on average, and gave an order to 9 of 22 that really have none. Its competing phases and elements may have used any of our builds. Put on one zero, their energies agreed within 0.13 meV per atom in nine of ten, but about one magnetic run in fifty ended in another state."}, "notes": ["The moments are spins alone, and a site's is that within a sphere whose radius is about 0.4 of its atom's shortest bond.", "r²SCAN makes azides too stable beside N₂. So an azide can seem stable though the real one would release energy by giving off N₂.", "Without a U, the gap in r²SCAN+rVV10 of a compound with moments on an open d shell can be several times too narrow."], "caution": "Some of these results are doubtful; see the notes after them.", "values": {"magnetic_order": "antiferromagnetic", "kind_of_order_is_decided_in_this_method": true, "net_moment_μB_per_formula_unit": 0.0, "site_moments_μB": {"Co": [2.47, -2.47]}, "list_of_orders": [{"order": "spins opposed in all of the Co–Co pairs at 5.88 Å, none at 6.56 Å and all at 10.71 Å", "energy_meV_per_magnetic_atom": -16.0}, {"order": "the ground state's order (spins opposed in all of the Co–Co pairs at 5.88 Å, none at 6.56 Å and none at 10.71 Å)", "energy_meV_per_magnetic_atom": -16.0}, {"order": "spins opposed in half of the Co–Co pairs at 5.88 Å, none at 6.56 Å and none at 10.71 Å", "energy_meV_per_magnetic_atom": -7.9}, {"order": "spins opposed in half of the Co–Co pairs at 5.88 Å, none at 6.56 Å and all at 10.71 Å", "energy_meV_per_magnetic_atom": -7.9}, {"order": "parallel spins", "energy_meV_per_magnetic_atom": 0}]}, "structure": {"cell": {"a": 10.765, "b": 6.532, "c": 9.721, "beta": 109.25}, "sites": [["Co", "2a", 0, 0, 0], ["C", "4e", 0.1989, 0.1504, 0.6211], ["C", "4e", 0.2581, 0.0548, 0.2538], ["C", "4e", 0.3076, 0.0472, 0.7128], ["C", "4e", 0.3658, 0.1483, 0.3527], ["C", "4e", 0.3944, 0.1488, 0.8316], ["C", "4e", 0.4845, 0.5485, 0.5655], ["O", "4e", 0.3871, 0.7016, 0.5166], ["N", "4e", 0.0167, 0.7351, 0.6554], ["N", "4e", 0.0627, 0.7227, 0.2781], ["N", "4e", 0.1103, 0.6759, 0.402], ["N", "4e", 0.1742, 0.1516, 0.1389], ["H", "4e", 0.1299, 0.0733, 0.5285], ["H", "4e", 0.24, 0.6054, 0.7664], ["H", "4e", 0.3256, 0.6089, 0.1867], ["H", "4e", 0.2987, 0.6438, 0.4772], ["H", "4e", 0.4263, 0.0593, 0.4433], ["H", "4e", 0.4531, 0.0758, 0.1226]], "relaxed_in": "r²SCAN+rVV10", "starting_structure": "a measured one from the Crystallography Open Database"}, "ground_state": {"method": "r²SCAN+rVV10", "program": "dft", "energy_above_hull_meV_per_atom": 294}, "notes_on_the_results": {"notes": ["By their coarse meshes of k-points, the list's energies can be several meV off.", "Its volume ends 6% smaller than in the measured structure from which it began.", "Spins are opposed in all of the Co–Co pairs at 5.86 Å and in none at 6.53 Å. The spins form alternating (001) layers, 4.6 Å apart.", "This is the lowest state found from nine collinear starts. The list's distances and energies, per Co, are from rougher runs with fewer k-points, on the structure relaxed from parallel spins. With the two compared states relaxed and with the full k-points, this state lies 22 meV per Co below parallel spins. The list leaves out further states, from −7.5 up."]}}